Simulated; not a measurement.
{"formula": "Y4In2O", "space_group": "I4/mmm", "property": "electric field gradients and quadrupole couplings", "method": {"name": "r²SCAN", "program": "dft", "known_error": "In our tests on 74 crystals, 83 quadrupole couplings of various elements lay typically 10% from the measured ones, and within 25% four times in five, though small ones can be far off."}, "notes": ["The gradients are for atoms at rest. Vzz is the tensor's principal value of largest size. A coupling is the size of eQVzz/h, for the isotope's tabulated quadrupole moment Q (Stone, IAEA, INDC(NDS)-0833, 2021). A site's number counts its element's sites in the structure's order.", "Spin–orbit coupling is left out, which can move the gradients at and beside In. In our tests it moved some heavy elements' by next to nothing, and Bi's in Bi₂Se₃ by over half."], "caution": "Some of these results are doubtful; see the notes after them.", "structure": {"cell": {"a": 4.631, "c": 16.449}, "sites": [["Y", "4c", 0, 0.5, 0], ["Y", "4e", 0, 0, 0.1691], ["In", "4e", 0, 0, 0.3619], ["O", "2a", 0, 0, 0]], "relaxed_in": "r²SCAN", "starting_structure": "a calculated one from the Alexandria database"}, "values": {"sites": {"Y1": {"Vzz_1e21_V_per_m2": -5.35, "asymmetry": 0.69}, "Y2": {"Vzz_1e21_V_per_m2": 2.44, "asymmetry": 0.0}, "In": {"Vzz_1e21_V_per_m2": -3.31, "asymmetry": 0.0, "Vzz_axis": "along c (towards a neighbouring Y)", "isotope": "115In", "quadrupole_coupling_size_MHz": 61.8, "highest_NQR_line_MHz": 10.3}, "O": {"Vzz_1e21_V_per_m2": 4.07, "asymmetry": 0.0, "isotope": "17O", "quadrupole_coupling_size_MHz": 2.52, "highest_NQR_line_MHz": 0.756}}}, "ground_state": {"method": "r²SCAN", "program": "dft", "energy_above_hull_meV_per_atom": 49, "magnetic_order": "none"}, "notes_on_the_results": {"notes": ["By Löwdin's projections, In's p orbital along the axis of Vzz holds 0.99 electrons, and the two across it 0.94 each on average. These counts move charge from anions to cations, so they compare only between sites with like neighbours, and to about 0.03 electron. In our tests an imbalance of under 0.2 electron followed the gradient poorly.", "At Y1, Y2 and O, a coarser mesh of k-points may change the gradient by up to a quarter, or by 0.04 × 10²¹ V/m² where it is small.", "The remaining notes are on the crystal's structure and ground state.", "Another structure of this formula, one from Alexandria in space group P2_1/m, lies 9 meV per atom below the crystal.", "The ground state's bands, in r²SCAN, touch or overlap only slightly, and that functional can close a real gap."]}, "run_times": {"this_property": ["r²SCAN single point with electric field gradients (7 atoms, 2,352 k-points): 15 s on 16 vCPUs (AMD EPYC).", "r²SCAN single point with electric field gradients (7 atoms, 1,125 k-points): 20 s on 4 vCPUs (AMD EPYC).", "r²SCAN single point (7 atoms, 512 k-points): 17 s on 4 vCPUs (AMD EPYC).", "Together these used 6.5 vCPU-minutes."]}}